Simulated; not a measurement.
{"formula": "Sc4Zr3O12", "space_group": "P1", "property": "band gap under pressure", "method": {"name": "r²SCAN, from cells of slightly less and more volume with the shape and atoms relaxed, at 0 K", "program": "dft", "known_error": "In our tests of r²SCAN on nine mostly stiff crystals without moments, the gap's dE/d ln V was on average 1.0 eV from the measured one and its dE/dP 7 meV per GPa, though a soft crystal's error per GPa can be many times that."}, "notes": ["The remaining notes are on the crystal's structure and ground state.", "The gap in r²SCAN is typically 20 to 30% too narrow, by our tests."], "values": {"gap_slope_with_pressure_meV_per_GPa": 10.2, "gap_slope_with_log_volume_eV": -1.97, "least_direct_gap_slope_with_log_volume_eV": -2.51, "hydrostatic_bulk_modulus_GPa": 194}, "structure": {"cell": {"a": 6.148, "b": 6.172, "c": 12.327, "alpha": 99.58, "beta": 99.46, "gamma": 99.53}, "sites": [["Sc", "1a", 0, 0, 0], ["Sc", "1a", -0.0036, 1.0004, 0.4964], ["Sc", "1a", 0.2786, 0.214, 0.3143], ["Sc", "1a", 0.4565, 0.7519, 0.9606], ["Sc", "1a", 0.5304, 0.2878, 0.0876], ["Sc", "1a", 0.5275, 0.2788, 0.5841], ["Sc", "1a", 0.7449, 0.9214, 0.7268], ["Sc", "1a", 0.816, 0.4629, 0.3524], ["Zr", "1a", 0.1322, 0.5998, 0.6533], ["Zr", "1a", 0.1349, 0.6007, 0.1558], ["Zr", "1a", 0.2754, 0.2128, 0.8136], ["Zr", "1a", 0.4465, 0.7428, 0.4632], ["Zr", "1a", 0.7478, 0.9195, 0.2256], ["Zr", "1a", 0.8236, 0.4719, 0.8517], ["O", "1a", 0.0364, 0.6647, 0.9961], ["O", "1a", 0.0547, 0.667, 0.4943], ["O", "1a", 0.0765, 0.9292, 0.2027], ["O", "1a", 0.08, 0.9204, 0.7092], ["O", "1a", 0.1988, 0.286, 0.1084], ["O", "1a", 0.1977, 0.2773, 0.617], ["O", "1a", 0.2158, 0.5406, 0.8192], ["O", "1a", 0.2352, 0.5471, 0.3163], ["O", "1a", 0.3167, 0.0249, 0.4445], ["O", "1a", 0.3166, 0.0271, 0.9418], ["O", "1a", 0.4545, 0.7101, 0.1262], ["O", "1a", 0.4558, 0.7009, 0.6283], ["O", "1a", 0.5606, 0.1808, 0.2462], ["O", "1a", 0.5592, 0.1841, 0.7476], ["O", "1a", 0.559, 0.4283, 0.4488], ["O", "1a", 0.5593, 0.4272, 0.9443], ["O", "1a", 0.707, 0.7851, 0.3674], ["O", "1a", 0.7129, 0.7837, 0.8648], ["O", "1a", 0.7196, 0.0301, 0.0673], ["O", "1a", 0.7156, 0.0203, 0.5669], ["O", "1a", 0.811, 0.5082, 0.6855], ["O", "1a", 0.81, 0.5276, 0.1884], ["O", "1a", 0.9563, 0.1883, 0.8686], ["O", "1a", 0.957, 0.1844, 0.3671]], "relaxed_in": "r²SCAN", "starting_structure": "a calculated one from the Materials Project"}, "ground_state": {"method": "r²SCAN", "program": "dft", "energy_above_hull_meV_per_atom": 20, "band_gap_eV": 4.58, "magnetic_order": "none"}, "notes_on_the_results": {"notes": ["With 2% less and more volume (steps of 0.02 in ln V), and the shape and atoms relaxed, the pressure changes by +4.04 and −3.70 GPa, which is a bulk modulus of 194 GPa. Each 1% of volume changes a by 0.34%, b by 0.33% and c by 0.33%, and the angles too.", "The r²SCAN gap changes by +38 meV when squeezed and by −41 meV when stretched, so dE/d ln V is −1.97 eV and dE/dP is 10.2 meV per GPa.", "The least direct gap changes by +50 meV when squeezed and by −51 meV when stretched, so its dE/d ln V is −2.51 eV and its dE/dP is 13.0 meV per GPa."]}, "run_times": {"this_property": ["r²SCAN relaxation in a fixed cell, 9 runs (38 atoms, 100 k-points): from 96 s (3 steps) to 3.2 min (5 steps) on 16 vCPUs (AMD EPYC), summing to 24 min.", "r²SCAN single point with band energies, 3 runs (38 atoms, 24 k-points, bands at 53 k-points): 35 to 38 s each on 16 vCPUs (AMD EPYC), summing to 1.9 min.", "Together these used 6.9 vCPU-hours."]}}